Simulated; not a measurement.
{"formula": "Ti2NiIr2CuGa2", "space_group": "P-4m2", "property": "magnetic ground state among collinear orders", "method": {"name": "r²SCAN", "program": "dft", "known_error": "On metals of V to Ni other than oxides and halides in our tests, it told rightly whether a magnet has a net moment or is an antiferromagnet in 82 of 96, made strong magnets' net moments 14% too large on average, and gave moments to 13 of 22 that have no magnetic order. Its competing phases and elements may have used any of our builds. Put on one zero, their energies agreed within 0.13 meV per atom in nine of ten, but about one magnetic run in fifty ended in another state."}, "notes": ["The moments are spins alone, and a site's is that within a sphere whose radius is about 0.4 of its atom's shortest bond.", "The values with spin–orbit coupling rest on a further run, with no atom moved and the spins started along c. All the others leave it out.", "Plain r²SCAN's moments in the antiferromagnetic metals that we tested were about right where the measured ones are large, but 1 to 2 μB too high where those are about 2 μB or less. Plain r²SCAN also gives moments, small or large, to many metals that have no magnetic order."], "caution": "Some of these results are doubtful; see the notes after them.", "values": {"magnetic_order": "antiferromagnetic", "kind_of_order_is_decided_in_this_method": true, "net_moment_μB_per_formula_unit": 0.0, "site_moments_μB": {"Ti": [0.08, -0.08, 0.0], "Ni": [0.75, -0.75]}, "with_spin_orbit": {"sizes_of_spin_moments_μB": {"Ni": 0.75}}, "without_it_on_the_same_k_points": {"sizes_of_spin_moments_μB": {"Ni": 0.75}}, "list_of_orders": [{"order": "the ground state's order (spins opposed in half of the Ni–Ni pairs at 4.26 Å and all at 6.07 Å)", "energy_meV_per_magnetic_atom": -87}, {"order": "spins opposed in half of the Ni–Ni pairs at 4.26 Å and none at 6.07 Å", "energy_meV_per_magnetic_atom": -32}, {"order": "spins opposed in none of the Ni–Ni pairs at 4.26 Å and all at 6.07 Å (0.5 μB on Ni)", "energy_meV_per_magnetic_atom": -7.9}, {"order": "spins opposed in all of the Ni–Ni pairs at 4.26 Å and all at 6.07 Å (0.4 μB on Ni)", "energy_meV_per_magnetic_atom": -4.2}, {"order": "no moments", "energy_meV_per_magnetic_atom": 0}]}, "structure": {"cell": {"a": 4.261, "c": 6.07}, "sites": [["Ti", "2g", 0, 0.5, 0.2475], ["Ni", "1a", 0, 0, 0], ["Ir", "1b", 0.5, 0.5, 0], ["Ir", "1d", 0, 0, 0.5], ["Cu", "1c", 0.5, 0.5, 0.5], ["Ga", "2g", 0, 0.5, 0.7504]], "relaxed_in": "r²SCAN", "starting_structure": "a calculated one from the Open Quantum Materials Database"}, "ground_state": {"method": "r²SCAN", "program": "dft", "energy_above_hull_meV_per_atom": 58}, "notes_on_the_results": {"notes": ["By their coarse meshes of k-points, the list's energies can be several meV off.", "Spins are opposed in half of the Ni–Ni pairs at 4.26 Å and in all at 6.03 Å. The spins form alternating (101) layers, 3.5 Å apart. Only some starts reach its moments, and DFT often gives such a metal moments that the real one lacks, so this one's may not be real.", "This is the lowest state found from 15 collinear starts. The list's distances and energies, per Ni, are from rougher runs with fewer k-points, on one structure close to the final one. With the two compared states relaxed and with the full k-points, this state lies 82 meV per Ni below the state without moments."]}}